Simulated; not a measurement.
{"formula": "Al2Ge2O7", "space_group": "P2_1/c", "property": "Seebeck coefficient against doping and temperature", "of": {"carriers": "holes"}, "method": {"name": "Boltzmann equation at a constant relaxation time, on r²SCAN's bands with spin–orbit coupling", "program": "The DFT code and BoltzTraP2 26.3.1", "known_error": "In our only tests with gaps over 1 eV in r²SCAN, on three oxides and TiCoSb, whose gaps reach 2.2 eV, it fell short of all 14 measured coefficients, typically by a third. Our checks add no k-points between the lines that a note describes, so a value can occasionally be off by several times what they show, above all where many bands cross near an edge, as in a supercell."}, "notes": ["Each mass is that of one parabolic band with as many holes and the same conductivity or Seebeck coefficient.", "The values without an axis are for grains of all orientations side by side. In so low a symmetry the axes are the conductivity's principal ones, which are found anew at each doping and temperature.", "While one sign of carrier conducts, the coefficient depends on how the relaxation time changes with energy, and not on its length. The second set of values has scattering in proportion to the density of states, which in doped crystals missed measurements by more, nearly always falling short, and sometimes had the wrong sign.", "Doping only moves the Fermi level in the static crystal's bands, which is crude at 10²¹ per cm³. Phonon drag and polarons are left out, and whether the crystal can be so doped or so heated isn't calculated.", "The remaining notes are on the crystal's structure and ground state.", "The gap in r²SCAN is typically 20 to 30% too narrow, by our tests."], "caution": "Some of these results are doubtful; see the notes after them.", "values": {"net_doping_per_cm3": [1e+18, 1e+19, 1e+20, 1e+21], "seebeck_coefficient_microvolt_per_K": {"300 K": [741, 543, 347, 167], "600 K": [822, 624, 426, 230], "900 K": [858, 659, 461, 263]}, "seebeck_coefficient_with_scattering_by_density_of_states_microvolt_per_K": {"300 K": [667, 469, 275, 109], "600 K": [772, 574, 377, 189], "900 K": [829, 631, 433, 239]}, "seebeck_coefficient_by_axis_microvolt_per_K": {"best conducting": {"300 K": [742, 544, 348, 171], "600 K": [825, 626, 428, 233], "900 K": [859, 661, 463, 265]}, "second": {"300 K": [729, 531, 333, 142], "600 K": [797, 599, 400, 204], "900 K": [836, 637, 439, 242]}, "third": {"300 K": [757, 559, 361, 170], "600 K": [831, 632, 434, 238], "900 K": [868, 669, 471, 274]}}, "conductivity_over_relaxation_time_1e18_per_ohm_m_s": {"300 K": [0.011, 0.11, 1.1, 10], "600 K": [0.0087, 0.087, 0.86, 8.2], "900 K": [0.0069, 0.069, 0.69, 6.6]}, "conductivity_over_relaxation_time_by_axis_1e18_per_ohm_m_s": {"best conducting": {"300 K": [0.027, 0.27, 2.7, 25], "600 K": [0.021, 0.21, 2.1, 20], "900 K": [0.017, 0.17, 1.7, 16]}, "second": {"300 K": [0.0046, 0.046, 0.45, 4.0], "600 K": [0.0029, 0.029, 0.29, 2.6], "900 K": [0.0021, 0.021, 0.21, 1.9]}, "third": {"300 K": [0.0023, 0.023, 0.24, 2.3], "600 K": [0.0019, 0.019, 0.19, 1.9], "900 K": [0.0016, 0.016, 0.16, 1.6]}}, "fermi_level_below_the_valence_band_top_eV": {"300 K": [-0.16, -0.1, -0.03, 0.04], "600 K": [-0.38, -0.26, -0.14, -0.01], "900 K": [-0.62, -0.44, -0.26, -0.07]}, "conductivity_mass_in_electron_masses": {"300 K": [2.5, 2.5, 2.5, 2.7], "600 K": [3.2, 3.2, 3.3, 3.4], "900 K": [4.1, 4.1, 4.1, 4.3]}, "seebeck_mass_in_electron_masses": {"300 K": [6.8, 6.8, 6.9, 7.2], "600 K": [6.4, 6.4, 6.4, 6.2], "900 K": [5.6, 5.6, 5.6, 5.4]}, "highest_power_factor_over_relaxation_time_1e10_W_per_m_K2_s": {"300 K": 29, "600 K": 43, "900 K": 46}, "doping_at_that_power_factor_per_cm3": {"300 K": 1e+21, "600 K": 1e+21, "900 K": 1e+21}, "seebeck_coefficient_at_that_power_factor_microvolt_per_K": {"300 K": 167, "600 K": 230, "900 K": 263}, "gap_of_these_bands_eV": 4.28}, "structure": {"cell": {"a": 4.972, "b": 9.604, "c": 5.405, "beta": 104.47}, "sites": [["Al", "4e", 0.335, 0.1912, 0.6622], ["Ge", "4e", 0.1613, 0.6017, 0.3199], ["O", "2a", 0, 0, 0], ["O", "4e", 0.1016, 0.2194, 0.3303], ["O", "4e", 0.3067, 0.0092, 0.6436], ["O", "4e", 0.4306, 0.7113, 0.4969]], "relaxed_in": "r²SCAN", "starting_structure": "a calculated one from the Alexandria database"}, "ground_state": {"method": "r²SCAN", "program": "dft", "energy_above_hull_meV_per_atom": 73, "magnetic_order": "none"}, "notes_on_the_results": {"notes": ["The bands have a gap of 4.28 eV, against a gap of 4.28 eV without spin–orbit coupling.", "Within 0.3 eV of their top, the valence bands have maxima at Γ (one valley), at the zone-boundary point k = (0.5, 0, 0) (one valley, 0.02 eV lower), at the zone-boundary point k = (0, 0.5, 0) (one valley, 0.05 eV lower), at a point near k = (0.38, 0.5, 0.28) (2 valleys, 0.20 eV lower) and further off at other points. Here k is in the reciprocal axes of the conventional cell. Valleys with a barrier of under 15 meV between them count as one. Where two bands cross, the interpolation can make the crossing look like a valley.", "The sums count the calculated bands' states within 1.2 eV of the band edges, with BoltzTraP2's limit on the Fermi function's argument (fd._FD_XMAX) set to 60. For the second set, our script finds the mean squared velocity at each energy in bins of 0.005 meV, on up to eight randomly shifted k-meshes.", "BoltzTraP2 interpolated the bands from 606 k-points that symmetry leaves distinct, and misses further points near the edges by about 4 meV. The crystal's lattice planes lie up to 9.6 Å apart, so each k-point near a band edge was put on a line of 12 across the zone, at right angles to those planes. As a check, the sums were repeated with lines of half as many, and with a Fourier series that is smoother from one line to the next, each time with other random shifts. That changes the given tables of Seebeck coefficients and conductivities by 4% or less, with a coefficient's size taken as at least 86 μV/K and at most 500.", "The highest power factor is sought among the dopings of 10¹⁷ to 10²¹ per cm³ that give the coefficient the carriers' own sign, and leave the Fermi level within 0.5 eV of the gap. At 300, 600 and 900 K it is still rising at one of those limits.", "The remaining notes are on the crystal's structure and ground state.", "Another structure of this formula, a measured one (COD 1001676) in space group C2/c, lies 45 meV per atom below the crystal."]}, "run_times": {"this_property": ["r²SCAN+SOC single point with band energies, 3 runs (22 atoms, 40 k-points): from 33 s (bands at 42 k-points) to 2.1 min (bands at 157 k-points) on 16 vCPUs (Intel Xeon), summing to 3.6 min.", "r²SCAN+SOC single point with band energies, 2 runs (22 atoms, 40 k-points): 64 s (bands at 191 k-points) and 83 s (bands at 192 k-points) on 16 vCPUs (Intel Xeon).", "BoltzTraP2, band interpolation and Boltzmann transport, 3 runs (22 atoms, 12 bands): from 29 s (606 irreducible k-points) to 33 s (372 irreducible k-points) on 4 vCPUs (Intel Xeon), summing to 94 s.", "BoltzTraP2, band interpolation and search for valleys (22 atoms, 12 bands, 229 irreducible k-points): 3 s on 4 vCPUs (AMD EPYC).", "Together these used 1.7 vCPU-hours."]}}